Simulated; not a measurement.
{"case": "Tl in place of Ge or Si at the interface of Si₀.₅Ge₀.₅ on Si(110)", "method": "The results below are calculated by density functional theory, and not measured. Each follows the name of its functional. The learned potential PET-MAD relaxed 187 starting structures. From its lowest and displacements of the best, r²SCAN in our DFT code (PAW, 500 eV, Gaussian smearing of 0.1 eV) relaxed 25 to 0.02 eV/Å on a shifted 3×3 k-mesh, and gave the listed sites' values on 7×7. The cell keeps the clean superlattice's size. HSE06, also in our DFT code, ran on the whole cell at r²SCAN's structures. Its value is its difference from r²SCAN on 2×2, added to r²SCAN's. Taking that on 2×2 with another shift instead moves the energies and shifts that are given by up to 0.03 eV. Band edges are the bulk crystal's in the same functional, placed in the cell by the potential at its atoms. For the lower density, only each region's lowest site, and any undistorted rival of a distorted one, were relaxed again by r²SCAN in a wider cell, with spin where they had it and values on 3×4. The meshes leave a change of under about 0.03 eV between the densities unresolved. A site has spin only where a moment is given. Nothing has spin–orbit coupling.", "check_against_measurements": "Eight partition energies, of B, P and As between Si or Ge and SiGe and of Be and Zn at junctions on GaAs and InP, were compared with values worked out from measured concentrations, after scaling to the measured alloy where that differed. r²SCAN had the preferred side right in all eight and missed them by 0.05 eV (root mean square), and HSE06 by 0.07 eV, against 0.12 eV for guessing no preference. Arsenic was tested only against Ge, and the values on Si are means over two ordered alloys, of which that with 25% Ge gave P no preference. No measurement tested the segregation energies to the interface itself, the shifts, the offsets, any interstitial, any other dopant or host, or any other sort of junction.", "numerical_checks": "In 13 cases at such junctions, r²SCAN single points in VASP came within 0.02 eV of our DFT code's for one segregation energy each and any shift, and a finer k-mesh moved those by up to 0.02 eV. A longer search found no lower site for that energy. In eight more, with Li, Na, Cu, Br, Tl, Pb, Sc and Cd, r²SCAN in VASP came within 0.03 eV.", "limits": "This is one ordered interface at 0 K, with one dopant atom in each cell. It has no steps, dislocations, vacancies, clusters or second phases, which can dominate a real sample, and nothing tests whether so much of the dopant would dissolve.", "interface": "Calculated figures here are r²SCAN's, unless another method is named. The cell is a coherent (110) superlattice of 27 Å of Si and 28 Å of Si₀.₅Ge₀.₅, in the diamond structure, at r²SCAN's lattice constant of Si (a = 5.444 Å). The Si₀.₅Ge₀.₅ is compressed by 1.9% in the plane. The Si₀.₅Ge₀.₅ is an ordered stand-in for the random alloy, in which every atom has two Ge and two Si neighbours. The atoms and the period were relaxed in r²SCAN from the ideal lattice's sites. No intermixed or stepped interface was tried, and there are no dislocations.", "definitions": "The segregation energy is that of the cell with Tl on the lowest site found at the interface, less that with it on the lowest found in one side's interior, both in place of Ge or Si. It is negative where the dopant prefers the interface, which reaches from about 5.0 Å under the boundary to 3.9 Å over it. The boundary is the height at which Si, below, meets Si₀.₅Ge₀.₅. The energies in sites count from that lowest site at the interface. Every cell is neutral and has one dopant, so in an interior too the dopants form a sheet. Its carriers can pass to the other side, 1 to 2 nm away, so that reference isn't a bulk crystal's at a set Fermi level. The shift is the rise that the dopant gives to the bands of Si₀.₅Ge₀.₅ against those of Si, from the electrostatic potential at each side's deep atoms, followed along its slope to the boundary. Only one of the cell's two interfaces is doped. An offset is the edge of Si₀.₅Ge₀.₅ less that of Si. Tl was also tried as an interstitial, with DFT only where the potential put that near the lowest. Sites that replace different atoms are compared at the chemical potentials that the crystals Si and SiGe set.", "warnings": ["The alloy is one ordered arrangement. In r²SCAN two such alloys on Si departed from a steady trend with Ge by about 0.1 eV in the conduction offset and 0.06 eV in donors' energies, so smaller values needn't have a random alloy's sign."], "dopant_density_in_1e14_per_cm2": 1.19, "segregation_energy_eV": {"from the interior of Si": {"r2SCAN": -0.17, "HSE06": -0.25}, "from the interior of Si₀.₅Ge₀.₅": {"r2SCAN": 0.02, "HSE06": 0.02}}, "band_offset_shift_eV": {"r2SCAN": null, "HSE06": null}, "lowest_site_at_the_interface": {"relaxed_in": "r2SCAN", "place": "the second atomic layer of Si₀.₅Ge₀.₅", "sort": "in place of Si", "height_over_the_boundary_A": 2.9, "neighbours": "2 Si at 2.52 to 2.54 Å and 2 Ge at 2.57 to 2.61 Å", "replaces_atom": 121}, "partition_energy_eV": {"inside Si₀.₅Ge₀.₅ less inside Si": {"r2SCAN": -0.2, "HSE06": -0.27}}, "band_offsets_eV": {"r2SCAN": {"clean": {"valence": 0.4, "conduction": -0.02}}, "HSE06": {"clean": {"valence": 0.43, "conduction": -0.05}}}, "at_a_lower_density_in_r2SCAN": {"dopant_density_in_1e14_per_cm2": 0.6, "segregation_energy_eV": {"from the interior of Si": -0.16, "from the interior of Si₀.₅Ge₀.₅": 0.02}, "band_offset_shift_eV": null, "neighbours_at_the_interface": "2 Si at 2.51 to 2.52 Å and 2 Ge at 2.57 to 2.58 Å"}, "sites": [{"relaxed_in": "r2SCAN", "place": "the interior of Si", "sort": "in place of Si", "height_over_the_boundary_A": -14.4, "neighbours": "4 Si at 2.54 to 2.57 Å", "replaces_atom": 49, "counts_as_the_interface": false, "energy_eV": {"r2SCAN": 0.17, "HSE06": 0.25}}, {"relaxed_in": "r2SCAN", "place": "the fifth atomic layer of Si", "sort": "in place of Si", "height_over_the_boundary_A": -8.7, "neighbours": "4 Si at 2.54 to 2.56 Å", "replaces_atom": 73, "counts_as_the_interface": false, "energy_eV": {"r2SCAN": 0.17}}, {"relaxed_in": "r2SCAN", "place": "the third atomic layer of Si", "sort": "in place of Si", "height_over_the_boundary_A": -4.8, "neighbours": "4 Si at 2.54 to 2.56 Å", "replaces_atom": 89, "counts_as_the_interface": true, "energy_eV": {"r2SCAN": 0.14}, "band_offset_shift_eV": {"r2SCAN": null}}, {"relaxed_in": "r2SCAN", "place": "the first atomic layer of Si", "sort": "in place of Si", "height_over_the_boundary_A": -1.0, "neighbours": "3 Si at 2.53 to 2.55 Å and 1 Ge at 2.59 Å", "replaces_atom": 105, "counts_as_the_interface": true, "energy_eV": {"r2SCAN": 0.08}, "band_offset_shift_eV": {"r2SCAN": null}}, {"relaxed_in": "r2SCAN", "place": "the first atomic layer of Si₀.₅Ge₀.₅", "sort": "in place of Ge", "height_over_the_boundary_A": 0.9, "neighbours": "2 Si at 2.52 to 2.54 Å and 2 Ge at 2.58 to 2.61 Å", "replaces_atom": 117, "counts_as_the_interface": true, "energy_eV": {"r2SCAN": 0.05}, "band_offset_shift_eV": {"r2SCAN": null}}, {"relaxed_in": "r2SCAN", "place": "the first atomic layer of Si₀.₅Ge₀.₅", "sort": "in place of Si", "height_over_the_boundary_A": 1.0, "neighbours": "3 Si at 2.52 to 2.55 Å and 1 Ge at 2.62 Å", "replaces_atom": 113, "counts_as_the_interface": true, "energy_eV": {"r2SCAN": 0.03}, "band_offset_shift_eV": {"r2SCAN": null}}, {"relaxed_in": "r2SCAN", "place": "the second atomic layer of Si₀.₅Ge₀.₅", "sort": "in place of Si", "height_over_the_boundary_A": 2.9, "neighbours": "2 Si at 2.52 to 2.54 Å and 2 Ge at 2.57 to 2.61 Å", "replaces_atom": 121, "counts_as_the_interface": true, "energy_eV": {"r2SCAN": 0.0, "HSE06": 0.0}, "band_offset_shift_eV": {"r2SCAN": null, "HSE06": null}}, {"relaxed_in": "r2SCAN", "place": "the second atomic layer of Si₀.₅Ge₀.₅", "sort": "in place of Ge", "height_over_the_boundary_A": 3.0, "neighbours": "2 Si at 2.52 to 2.54 Å and 2 Ge at 2.57 to 2.60 Å", "replaces_atom": 125, "counts_as_the_interface": true, "energy_eV": {"r2SCAN": 0.03, "HSE06": 0.05}, "band_offset_shift_eV": {"r2SCAN": null, "HSE06": null}}, {"relaxed_in": "r2SCAN", "place": "the interior of Si₀.₅Ge₀.₅", "sort": "in place of Ge", "height_over_the_boundary_A": 12.8, "neighbours": "2 Si at 2.52 to 2.53 Å and 2 Ge at 2.57 to 2.60 Å", "replaces_atom": 163, "counts_as_the_interface": false, "energy_eV": {"r2SCAN": 0.01}}, {"relaxed_in": "r2SCAN", "place": "the interior of Si₀.₅Ge₀.₅", "sort": "in place of Si", "height_over_the_boundary_A": 12.9, "neighbours": "2 Si at 2.51 to 2.53 Å and 2 Ge at 2.58 to 2.61 Å", "replaces_atom": 161, "counts_as_the_interface": false, "energy_eV": {"r2SCAN": -0.02, "HSE06": -0.02}}], "change_in_an_electrons_potential_energy": {"about": "In r²SCAN, with the dopant on that lowest site: the median over the other atoms in slices of 4 Å, against the deep atoms of Si.", "height_over_the_boundary_A": [-25, -21, -17, -13, -10, -6, -2, 2, 6, 10, 14, 18, 22, 26], "eV": [-0.04, -0.03, -0.02, 0.0, 0.02, 0.03, 0.05, 0.03, 0.02, -0.03, -0.06, -0.07, -0.07, -0.06]}, "why_null": ["For r²SCAN's shift, HSE06's shift, the lower density's shift and a shift in sites: the doped cell has a partly filled band or bent bands, so that the shift depends on where it's read."], "structures": {"about": "Cartesian positions in Å, both relaxed in r²SCAN. The doped one has the lowest site at the interface, and began from PET-MAD's relaxed structure. Atoms count from 1.", "cell": [[9.4299, 0.0, 0.0], [3.1433, 8.8906, 0.0], [0.0, 0.0, 54.6687]], "boundary_z": 26.69, "clean": ["Si -0.005 0.027 0.717", "Si 6.281 4.472 0.716", "Si 7.075 6.684 0.699", "Si 0.789 2.239 0.699", "Si 7.074 -0.026 0.715", "Si 3.931 4.419 0.716", "Si 3.139 2.206 0.699", "Si 9.425 6.651 0.699", "Si 3.927 7.781 2.624", "Si 7.071 3.336 2.623", "Si 6.283 7.784 2.625", "Si 9.427 3.339 2.625", "Si 6.286 1.110 2.623", "Si 3.143 5.555 2.623", "Si 3.930 1.107 2.626", "Si 10.217 5.553 2.626", "Si 3.141 2.226 4.546", "Si 9.428 6.671 4.546", "Si 7.071 6.665 4.545", "Si 0.784 2.220 4.545", "Si 7.072 0.003 4.551", "Si 3.928 4.448 4.551", "Si -0.001 -0.003 4.551", "Si 6.285 4.442 4.551", "Si 3.927 1.112 6.471", "Si 10.214 5.557 6.471", "Si 6.286 7.778 6.470", "Si 9.429 3.333 6.471", "Si 3.928 7.778 6.476", "Si 7.072 3.333 6.476", "Si 6.284 1.112 6.475", "Si 3.141 5.557 6.475", "Si -0.002 0.000 8.399", "Si 6.285 4.446 8.399", "Si 7.071 6.668 8.397", "Si 0.784 2.223 8.398", "Si 7.070 -0.001 8.399", "Si 3.927 4.445 8.399", "Si 3.141 2.222 8.397", "Si 9.428 6.667 8.398", "Si 3.927 7.779 10.324", "Si 7.070 3.335 10.324", "Si 6.284 7.779 10.323", "Si 9.428 3.334 10.323", "Si 6.285 1.111 10.324", "Si 3.142 5.556 10.324", "Si 3.927 1.111 10.323", "Si 10.214 5.556 10.323", "Si 3.141 2.222 12.249", "Si 9.427 6.668 12.248", "Si 7.070 6.668 12.249", "Si 0.783 2.223 12.249", "Si 7.070 0.000 12.249", "Si 3.926 4.445 12.250", "Si -0.002 0.000 12.249", "Si 6.284 4.445 12.250", "Si 3.927 1.112 14.175", "Si 10.213 5.557 14.175", "Si 6.284 7.780 14.175", "Si 9.428 3.334 14.175", "Si 3.927 7.779 14.174", "Si 7.070 3.334 14.174", "Si 6.285 1.111 14.174", "Si 3.141 5.557 14.175", "Si -0.002 0.000 16.099", "Si 6.284 4.445 16.099", "Si 7.070 6.668 16.100", "Si 0.784 2.223 16.100", "Si 7.071 0.000 16.099", "Si 3.927 4.446 16.100", "Si 3.141 2.223 16.100", "Si 9.428 6.668 16.100", "Si 3.928 7.780 18.024", "Si 7.071 3.335 18.024", "Si 6.285 7.779 18.025", "Si 9.429 3.334 18.026", "Si 6.284 1.112 18.024", "Si 3.141 5.557 18.025", "Si 3.927 1.112 18.025", "Si 10.214 5.557 18.026", "Si 3.142 2.222 19.952", "Si 9.428 6.667 19.952", "Si 7.070 6.670 19.952", "Si 0.784 2.225 19.953", "Si 7.071 -0.001 19.948", "Si 3.928 4.444 19.948", "Si -0.002 0.002 19.948", "Si 6.285 4.447 19.947", "Si 3.931 1.111 21.878", "Si 10.218 5.557 21.878", "Si 6.282 7.781 21.878", "Si 9.425 3.336 21.878", "Si 3.924 7.781 21.872", "Si 7.068 3.335 21.872", "Si 6.287 1.111 21.872", "Si 3.145 5.556 21.871", "Si -0.001 0.000 23.800", "Si 6.286 4.444 23.800", "Si 7.075 6.664 23.797", "Si 0.789 2.219 23.797", "Si 7.069 0.002 23.800", "Si 3.926 4.448 23.799", "Si 3.139 2.228 23.797", "Si 9.426 6.672 23.798", "Si 3.951 7.768 25.707", "Si 7.095 3.322 25.707", "Si 6.302 7.777 25.722", "Si 9.446 3.332 25.723", "Si 6.261 1.124 25.707", "Si 3.118 5.570 25.707", "Si 3.910 1.114 25.724", "Si 10.197 5.559 25.725", "Si 3.135 2.179 27.680", "Si 9.421 6.624 27.680", "Si 7.078 6.714 27.679", "Si 0.792 2.268 27.680", "Ge 7.046 -0.019 27.652", "Ge 3.903 4.426 27.652", "Ge 0.027 0.020 27.653", "Ge 6.314 4.465 27.653", "Si 3.910 1.106 29.634", "Si 10.197 5.550 29.634", "Si 6.304 7.786 29.634", "Si 9.448 3.340 29.634", "Ge 3.934 7.807 29.676", "Ge 7.077 3.361 29.676", "Ge 6.281 1.085 29.675", "Ge 3.138 5.530 29.675", "Si -0.010 -0.020 31.660", "Si 6.276 4.426 31.659", "Ge 7.048 6.665 31.608", "Ge 0.762 2.220 31.610", "Si 7.082 0.020 31.659", "Si 3.939 4.466 31.659", "Ge 3.168 2.227 31.609", "Ge 9.454 6.671 31.609", "Si 3.911 7.775 33.597", "Si 7.055 3.330 33.596", "Ge 6.280 7.756 33.635", "Ge 9.424 3.311 33.637", "Si 6.305 1.117 33.596", "Si 3.161 5.562 33.596", "Ge 3.936 1.135 33.636", "Ge 10.222 5.581 33.636", "Si 3.133 2.206 35.616", "Si 9.420 6.652 35.617", "Si 7.083 6.686 35.616", "Si 0.796 2.240 35.617", "Ge 7.048 0.000 35.573", "Ge 3.906 4.445 35.572", "Ge 0.024 0.000 35.573", "Ge 6.311 4.446 35.573", "Si 3.911 1.108 37.553", "Si 10.198 5.553 37.553", "Si 6.305 7.785 37.554", "Si 9.449 3.340 37.554", "Ge 3.936 7.802 37.600", "Ge 7.080 3.358 37.599", "Ge 6.280 1.089 37.600", "Ge 3.137 5.533 37.599", "Si -0.010 -0.015 39.578", "Si 6.277 4.431 39.577", "Ge 7.048 6.670 39.532", "Ge 0.762 2.225 39.533", "Si 7.083 0.016 39.578", "Si 3.940 4.462 39.578", "Ge 3.167 2.223 39.532", "Ge 9.453 6.668 39.531", "Si 3.911 7.776 41.514", "Si 7.054 3.331 41.514", "Ge 6.280 7.758 41.561", "Ge 9.423 3.313 41.561", "Si 6.305 1.116 41.515", "Si 3.162 5.562 41.514", "Ge 3.937 1.135 41.560", "Ge 10.223 5.581 41.559", "Si 3.133 2.208 43.538", "Si 9.419 6.652 43.538", "Si 7.083 6.684 43.539", "Si 0.796 2.239 43.538", "Ge 7.048 0.001 43.494", "Ge 3.905 4.447 43.493", "Ge 0.024 0.000 43.492", "Ge 6.310 4.445 43.492", "Si 3.909 1.107 45.475", "Si 10.197 5.552 45.475", "Si 6.306 7.783 45.476", "Si 9.450 3.338 45.477", "Ge 3.938 7.803 45.519", "Ge 7.081 3.358 45.519", "Ge 6.278 1.091 45.519", "Ge 3.135 5.535 45.519", "Si -0.011 -0.015 47.496", "Si 6.276 4.430 47.496", "Ge 7.049 6.669 47.456", "Ge 0.761 2.224 47.457", "Si 7.082 0.015 47.495", "Si 3.939 4.460 47.495", "Ge 3.167 2.221 47.456", "Ge 9.455 6.666 47.455", "Si 3.907 7.776 49.432", "Si 7.051 3.331 49.432", "Ge 6.276 7.758 49.482", "Ge 9.419 3.314 49.483", "Si 6.309 1.114 49.433", "Si 3.166 5.559 49.433", "Ge 3.941 1.134 49.483", "Ge 10.228 5.580 49.483", "Si 3.131 2.207 51.458", "Si 9.417 6.652 51.458", "Si 7.083 6.683 51.457", "Si 0.797 2.238 51.458", "Ge 7.046 0.003 51.416", "Ge 3.902 4.449 51.417", "Ge 0.027 -0.004 51.415", "Ge 6.313 4.441 51.415", "Si 3.885 1.119 53.412", "Si 10.172 5.564 53.412", "Si 6.331 7.771 53.412", "Si 9.474 3.326 53.412", "Ge 3.956 7.799 53.439", "Ge 7.099 3.354 53.439", "Ge 6.260 1.093 53.438", "Ge 3.116 5.539 53.439"], "doped": ["Si 0.003 0.019 0.707", "Si 6.290 4.464 0.707", "Si 7.084 6.676 0.691", "Si 0.797 2.231 0.691", "Si 7.084 -0.035 0.707", "Si 3.940 4.411 0.707", "Si 3.147 2.199 0.691", "Si 9.433 6.644 0.690", "Si 3.935 7.773 2.611", "Si 7.078 3.327 2.611", "Si 6.290 7.776 2.613", "Si 9.433 3.331 2.613", "Si 6.293 1.102 2.611", "Si 3.149 5.548 2.611", "Si 3.938 1.099 2.613", "Si 10.225 5.544 2.613", "Si 3.147 2.218 4.529", "Si 9.434 6.664 4.530", "Si 7.077 6.656 4.530", "Si 0.790 2.211 4.530", "Si 7.077 -0.006 4.535", "Si 3.934 4.440 4.535", "Si 0.004 -0.010 4.535", "Si 6.290 4.435 4.535", "Si 3.931 1.103 6.451", "Si 10.218 5.549 6.451", "Si 6.289 7.771 6.451", "Si 9.433 3.326 6.451", "Si 3.933 7.770 6.456", "Si 7.076 3.325 6.456", "Si 6.288 1.104 6.456", "Si 3.145 5.550 6.456", "Si 0.000 -0.007 8.376", "Si 6.287 4.438 8.376", "Si 7.074 6.660 8.374", "Si 0.787 2.215 8.374", "Si 7.073 -0.009 8.376", "Si 3.930 4.436 8.376", "Si 3.143 2.214 8.373", "Si 9.430 6.660 8.374", "Si 3.928 7.771 10.297", "Si 7.071 3.325 10.297", "Si 6.285 7.771 10.296", "Si 9.428 3.326 10.296", "Si 6.285 1.103 10.297", "Si 3.142 5.549 10.297", "Si 3.928 1.102 10.294", "Si 10.215 5.548 10.297", "Si 3.140 2.215 12.214", "Si 9.426 6.660 12.218", "Si 7.069 6.659 12.218", "Si 0.783 2.214 12.218", "Si 7.070 -0.009 12.219", "Si 3.926 4.437 12.218", "Si -0.003 -0.008 12.218", "Si 6.283 4.437 12.218", "Si 3.924 1.102 14.135", "Si 10.210 5.548 14.141", "Si 6.281 7.771 14.140", "Si 9.423 3.326 14.139", "Si 3.924 7.770 14.140", "Si 7.067 3.325 14.140", "Si 6.281 1.103 14.140", "Si 3.137 5.549 14.139", "Si -0.009 -0.008 16.061", "Si 6.277 4.437 16.060", "Si 7.064 6.658 16.063", "Si 0.778 2.214 16.061", "Si 7.065 -0.010 16.062", "Si 3.920 4.436 16.061", "Si 3.134 2.214 16.053", "Si 9.421 6.659 16.063", "Si 3.919 7.770 17.982", "Si 7.061 3.324 17.982", "Si 6.275 7.770 17.985", "Si 9.418 3.326 17.983", "Si 6.275 1.103 17.983", "Si 3.131 5.549 17.982", "Si 3.918 1.101 17.972", "Si 10.204 5.548 17.987", "Si 3.129 2.214 19.887", "Si 9.414 6.661 19.909", "Si 7.057 6.658 19.910", "Si 0.771 2.214 19.905", "Si 7.061 -0.010 19.906", "Si 3.915 4.436 19.902", "Si -0.013 -0.008 19.903", "Si 6.271 4.436 19.902", "Si 3.917 1.099 21.799", "Si 10.201 5.546 21.830", "Si 6.269 7.770 21.834", "Si 9.409 3.329 21.827", "Si 3.912 7.772 21.827", "Si 7.052 3.324 21.826", "Si 6.273 1.100 21.829", "Si 3.126 5.549 21.823", "Si -0.014 0.004 23.747", "Si 6.256 4.437 23.745", "Si 7.063 6.651 23.755", "Si 0.774 2.218 23.744", "Si 7.054 -0.018 23.756", "Si 3.902 4.438 23.748", "Si 3.126 2.212 23.706", "Si 9.412 6.655 23.754", "Si 3.954 7.772 25.640", "Si 7.058 3.290 25.634", "Si 6.299 7.760 25.688", "Si 9.396 3.330 25.660", "Si 6.246 1.094 25.668", "Si 3.108 5.591 25.647", "Si 3.891 1.105 25.623", "Si 10.185 5.547 25.684", "Si 3.063 2.249 27.476", "Si 9.418 6.601 27.652", "Si 7.068 6.640 27.632", "Si 0.742 2.280 27.609", "Ge 7.070 -0.044 27.617", "Ge 3.886 4.458 27.591", "Ge 0.061 -0.003 27.612", "Ge 6.304 4.394 27.604", "Tl 3.854 1.120 29.582", "Si 10.191 5.543 29.618", "Si 6.287 7.572 29.619", "Si 9.474 3.324 29.619", "Ge 3.932 7.778 29.661", "Ge 7.088 3.351 29.667", "Ge 6.458 1.034 29.685", "Ge 3.130 5.491 29.663", "Si 0.051 -0.042 31.680", "Si 6.281 4.368 31.686", "Ge 7.058 6.602 31.632", "Ge 0.755 2.226 31.632", "Si 7.142 -0.006 31.686", "Si 3.940 4.503 31.697", "Ge 3.155 2.291 31.763", "Ge 9.470 6.654 31.609", "Si 3.946 7.787 33.639", "Si 7.049 3.301 33.635", "Ge 6.309 7.745 33.648", "Ge 9.412 3.307 33.662", "Si 6.323 1.089 33.620", "Si 3.178 5.591 33.631", "Ge 3.951 1.132 33.706", "Ge 10.236 5.569 33.645", "Si 3.149 2.195 35.678", "Si 9.437 6.634 35.633", "Si 7.103 6.676 35.632", "Si 0.811 2.244 35.640", "Ge 7.066 -0.020 35.596", "Ge 3.911 4.439 35.594", "Ge 0.041 0.010 35.604", "Ge 6.313 4.442 35.599", "Si 3.924 1.100 37.603", "Si 10.211 5.545 37.575", "Si 6.322 7.775 37.572", "Si 9.461 3.335 37.577", "Ge 3.954 7.796 37.619", "Ge 7.092 3.348 37.617", "Ge 6.292 1.080 37.618", "Ge 3.148 5.530 37.621", "Si 0.005 -0.024 39.596", "Si 6.289 4.420 39.595", "Ge 7.062 6.658 39.549", "Ge 0.775 2.214 39.552", "Si 7.098 0.010 39.594", "Si 3.953 4.456 39.596", "Ge 3.180 2.217 39.571", "Ge 9.466 6.664 39.550", "Si 3.924 7.768 41.531", "Si 7.066 3.322 41.531", "Ge 6.291 7.749 41.573", "Ge 9.433 3.305 41.574", "Si 6.319 1.108 41.531", "Si 3.175 5.555 41.531", "Ge 3.951 1.125 41.586", "Ge 10.237 5.571 41.572", "Si 3.144 2.199 43.557", "Si 9.431 6.644 43.549", "Si 7.095 6.676 43.549", "Si 0.808 2.232 43.550", "Ge 7.062 -0.009 43.505", "Ge 3.917 4.437 43.505", "Ge 0.036 -0.006 43.506", "Ge 6.322 4.438 43.506", "Si 3.921 1.099 45.490", "Si 10.207 5.545 45.484", "Si 6.318 7.775 45.485", "Si 9.461 3.331 45.485", "Ge 3.950 7.793 45.527", "Ge 7.093 3.348 45.527", "Ge 6.289 1.081 45.527", "Ge 3.145 5.527 45.527", "Si 0.000 -0.024 47.500", "Si 6.286 4.421 47.500", "Ge 7.059 6.659 47.462", "Ge 0.772 2.215 47.462", "Si 7.094 0.007 47.500", "Si 3.950 4.453 47.500", "Ge 3.178 2.215 47.465", "Ge 9.464 6.660 47.461", "Si 3.916 7.768 49.435", "Si 7.059 3.323 49.435", "Ge 6.284 7.750 49.484", "Ge 9.427 3.305 49.484", "Si 6.319 1.106 49.435", "Si 3.176 5.552 49.435", "Ge 3.952 1.124 49.486", "Ge 10.238 5.569 49.484", "Si 3.140 2.199 51.457", "Si 9.427 6.645 51.455", "Si 7.094 6.675 51.455", "Si 0.807 2.230 51.456", "Ge 7.055 -0.005 51.415", "Ge 3.912 4.440 51.415", "Ge 0.036 -0.010 51.415", "Ge 6.322 4.435 51.415", "Si 3.893 1.111 53.407", "Si 10.180 5.556 53.407", "Si 6.339 7.764 53.407", "Si 9.482 3.319 53.407", "Ge 3.965 7.790 53.434", "Ge 7.108 3.344 53.434", "Ge 6.267 1.085 53.433", "Ge 3.124 5.531 53.433"]}, "run_times": ["r²SCAN relaxation in our DFT code, 26 runs (224 atoms): 163 to 705 s each on 16 vCPUs (AMD EPYC, Intel Xeon).", "search of the dopant's sites with the learned potential PET-MAD (224 atoms): 543 s on 16 vCPUs (Intel Xeon).", "r²SCAN single point in our DFT code, 12 runs (2 to 224 atoms): 4 to 94 s each on 16 vCPUs (AMD EPYC).", "r²SCAN single point in our DFT code, 25 runs (224 to 448 atoms): 201 to 686 s each on 32 vCPUs (AMD EPYC, Intel Xeon).", "HSE06 single point in our DFT code, 10 runs (224 atoms): 120 to 197 s each on 32 vCPUs (AMD EPYC).", "HSE06 single point in our DFT code, 2 runs (2 to 8 atoms): 7 to 15 s each on 16 vCPUs (AMD EPYC).", "r²SCAN relaxation in our DFT code, 4 runs (448 atoms): 225 to 400 s each on 32 vCPUs (AMD EPYC).", "r²SCAN band edges of a bulk crystal in our DFT code, 4 runs (2 to 8 atoms): 4 to 18 s each on 16 vCPUs (AMD EPYC).", "HSE06 band edges of a bulk crystal in our DFT code, 2 runs (2 to 8 atoms): 6 to 24 s each on 16 vCPUs (AMD EPYC)."]}